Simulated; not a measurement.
{"formula": "SrWO4", "space_group": "I4_1/a", "property": "relaxed structure and ground state", "method": {"name": "revPBE", "program": "dft", "in_general": "The crystal is relaxed with density functional theory in a plane-wave PAW code, using revPBE, a GGA functional, with spin. DFT starts from a learned potential's guess (PET-MAD or PET-OMat) where that lies near the starting structure, and from the starting structure too where the guess goes far. A few collinear magnetic orders are tried wherever a moment survives, and the relaxation keeps the starting symmetry unless such an order lowers it. All this is at 0 K, for perfectly ordered crystals, without zero-point energy, spin–orbit coupling, a Hubbard U or long-range dispersion forces."}, "values": {"volume_Å3_per_atom": 15.85, "density_g_per_cm3": 5.86, "formation_energy_eV_per_atom": -2.56, "band_gap_eV": 4.49, "least_direct_gap_eV": 4.49, "magnetic_order": "none"}, "structure": {"origin_choice": 2, "cell": {"a": 5.55, "c": 12.351}, "sites": [["Sr", "4a", 0, 0.25, 0.125], ["W", "4b", 0, 0.25, 0.625], ["O", "16f", 0.1317, 0.0131, 0.7053]], "relaxed_in": "revPBE", "starting_structure": "a calculated one from the Materials Project", "before_relaxation": {"space_group": "I4_1/a", "origin_choice": 2, "cell": {"a": 5.44, "c": 11.94}, "sites": [["Sr", "4a", 0, 0.25, 0.125], ["W", "4b", 0, 0.25, 0.625], ["O", "16f", 0.1422, 0.0144, 0.708]]}}, "notes_on_the_results": {"notes": ["Relaxed SrWO₄: space group I4_1/a, 12 atoms in the primitive cell, 15.85 Å³ per atom, 5.86 g/cm³", "Neighbours: Sr has 8 O (4 at 2.66 and 4 at 2.70 Å) [SrO₈ triangular dodecahedron]. W has 4 O at 1.80 Å [WO₄ tetrahedron]. O has 1 W at 1.80 Å and 2 Sr at 2.66 and 2.70 Å. The shortest Sr–W distance is 3.92 Å.", "Formation energy: −2.560 eV per atom, from fcc Sr (space group Fm-3m, ferromagnetic in revPBE, unlike the real metal), bcc W (space group Im-3m) and O₂ molecules.", "Magnetism: no moments survive from a start with parallel spins.", "Band gap (revPBE): 4.49 eV, direct, at Γ."]}, "run_times": {"this_calculation": ["revPBE single point, 2 runs (12 atoms): 5 s (200 k-points) and 15 s (75 k-points, spin-polarised) on 4 vCPUs.", "revPBE relaxation (12 atoms, 75 k-points, 7 steps): 7 s on 4 vCPUs (AMD EPYC).", "revPBE single point with band energies, 2 runs (12 atoms, 4×4×4 k-mesh): 4 s (bands at 3 k-points) and 18 s (bands at 49 k-points) on 4 vCPUs.", "Together these used 3.3 vCPU-minutes."]}}